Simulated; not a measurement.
{"formula": "Bi2Te3", "space_group": "R-3m", "property": "the band gap in LAK, TASK, mTASK or HLE17, semilocal stand-ins for a hybrid", "method": {"name": "a meta-GGA made for gaps, starting from the crystal as relaxed in r²SCAN+rVV10", "program": "VASP 6.6.1", "settings": {"functional": "TASK"}, "run_in": "TASK", "in_general": "Each meta-GGA is self-consistent on the ground state's structure and magnetic order, without spin–orbit coupling. In our tests against measured gaps, mean errors for s–p semiconductors and wide-gap insulators were: TASK +0.1 and −0.5 eV, mTASK +0.4 and +0.5, LAK −0.2 and −2.4, HLE17 −0.3 and −1.7, and r²SCAN −0.6 and −2.5. All were low for oxides with empty d shells, and TASK averaged −0.7 in oxides and fluorides. VASP gives the levels, and our own scripts find the band edges. Any check in GPAW calls Libxc through a wrapper of our own for LAK and HLE17, and makes some of its PAW files afresh.", "caveats": ["With Tl, Pb or Bi, TASK's gaps lay 0.9 eV over the measured ones on average in our 15 tests, partly for want of spin–orbit coupling."]}, "notes": ["With Tl, Pb or Bi, TASK's gaps lay 0.9 eV over the measured ones on average in our 15 tests, partly for want of spin–orbit coupling."], "values": {"band_gap_in_TASK_in_eV": 1.15, "excess_of_the_least_direct_gap_over_the_band_gap_in_TASK_in_eV": 0}, "structure": {"cell": {"a": 4.393, "c": 31.47}, "sites": [["Bi", "6c", 0, 0, 0.3982], ["Te", "3a", 0, 0, 0], ["Te", "6c", 0, 0, 0.2141]], "relaxed_in": "r²SCAN+rVV10", "starting_structure": "a measured one from the Crystallography Open Database"}, "notes_on_the_results": {"notes": ["Band gap in TASK, by VASP, on the structure that r²SCAN+rVV10 gave: 1.15 eV, direct, at Γ.", "Band gap in r²SCAN+rVV10 itself, by our DFT code in the ground state: 0.70 eV, direct, at Γ."]}, "run_times": {"this_calculation": ["VASP, TASK ground state and band-edge search (5 atoms, 121 k-points): 1.9 min on 16 vCPUs (Intel Xeon)."]}}